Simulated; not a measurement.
{"formula": "AuZnIn2", "space_group": "Amm2", "property": "plasma frequency and Fermi velocity", "method": {"name": "r²SCAN", "program": "The DFT code and BoltzTraP2 26.3.1", "known_error": "In our tests on 28 metals, its plasma frequencies missed the measured ones by 13% in the median and were mostly too high, most of all in the magnets Fe and FeSn, at 1.7 and 2.6 times the measured."}, "notes": ["BoltzTraP2 interpolated the bands from 660 irreducible k-points. The sums over the Fermi surface are at 300 K, without spin–orbit coupling. The plasma frequency is Drude's, unscreened. All electrons are taken to have one mean free path λ, which isn't calculated. Correlations that make electrons heavier are left out."], "structure": {"cell": {"a": 4.263, "b": 3.893, "c": 10.016}, "sites": [["Au", "2a", 0, 0, 0], ["Zn", "2b", 0.5, 0, 0.155], ["In", "2a", 0, 0, 0.7207], ["In", "2b", 0.5, 0, 0.4268]], "relaxed_in": "r²SCAN", "starting_structure": "a calculated one from the Alexandria database"}, "values": {"plasma_frequency_eV": 8.1, "rms_fermi_velocity_1e5_m_per_s": 13.2, "resistivity_times_mean_free_path_1e-16_ohm_m2": 10.2, "lowest_plasma_frequency_eV": 7.48, "highest_plasma_frequency_eV": 8.41, "resistivity_times_mean_free_path_along_best_axis_1e-16_ohm_m2": 9.27, "resistivity_times_mean_free_path_along_worst_axis_1e-16_ohm_m2": 12.0}, "ground_state": {"method": "r²SCAN", "program": "dft", "energy_above_hull_meV_per_atom": 92, "magnetic_order": "none"}, "notes_on_the_results": {"notes": ["The plasma frequency is 8.41 eV along b, 8.38 along a and 7.48 along c, with a root mean square of 8.10. On their own k-mesh, these sums have 0.30 states per eV and atom at the Fermi level.", "The resistivity times λ is 9.27 × 10⁻¹⁶ Ω m² along b, 9.72 along a and 12.0 along c, with a harmonic mean of 10.2.", "The remaining notes are on the crystal's structure and ground state.", "The crystal's relaxation began in space group Pm with 4 atoms in the primitive cell, and ended within 0.03 Å of the higher symmetry of space group Amm2."]}, "run_times": {"this_property": ["r²SCAN single point with band energies, 2 runs (4 atoms, 540 k-points): 17 s (bands at 320 k-points) and 25 s (bands at 252 k-points) on 4 vCPUs (AMD EPYC).", "r²SCAN single point with band energies (4 atoms, 540 k-points, bands at 660 k-points): 17 s on 16 vCPUs (Intel Xeon).", "BoltzTraP2, band interpolation and Boltzmann transport, 2 runs (4 atoms, 4 bands): 7 s (660 irreducible k-points) and 8 s (252 irreducible k-points) on 4 vCPUs (AMD EPYC).", "Together these used 8.3 vCPU-minutes."]}}